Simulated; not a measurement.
{"formula": "Na3Cr4F12", "space_group": "R-3", "property": "band gap", "method": {"name": "HSE06, without phonons or spin–orbit coupling", "program": "dft", "known_error": "In our tests on 44 magnetic insulators of 3d metals, HSE06 missed the measured gap, mostly an edge of absorption, by 0.7 eV on average, and was usually too wide."}, "notes": ["Excitations within a partly filled d shell can absorb light far below this gap.", "Coordinates of k are in the reciprocal axes of the conventional cell.", "The remaining notes are on the crystal's structure and ground state.", "r²SCAN+U can choose the wrong magnetic order, or give one to a crystal that really has none."], "caution": "The crystal's structure or ground state is in some doubt; see the notes after the results.", "structure": {"cell": {"a": 11.144, "c": 6.915}, "sites": [["Na", "9d", 0.5, 0, 0.5], ["Cr", "3a", 0, 0, 0], ["Cr", "9e", 0.5, 0, 0], ["F", "18f", 0.028, 0.1561, 0.1552], ["F", "18f", 0.036, 0.2793, 0.5527]], "relaxed_in": "r²SCAN+U (U = 1 eV on Cr)", "starting_structure": "a calculated one from the Alexandria database"}, "values": {"band_gap_eV": 2.63, "gap_type": "direct", "valence_top_at": "zone-boundary point k = (0.5, 0.5, 0)", "conduction_bottom_at": "zone-boundary point k = (0.5, 0.5, 0)", "least_direct_gap_eV": 2.63, "sizes_of_the_largest_moments_within_atomic_spheres_μB": {"Cr": 3.15}}, "ground_state": {"method": "r²SCAN+U", "program": "dft", "energy_above_hull_meV_per_atom": 49, "band_gap_eV": 1.11, "magnetic_order": "ferromagnetic"}, "notes_on_the_results": {"notes": ["Both edges belong to the majority spin.", "The remaining notes are on the crystal's structure and ground state.", "The lowest calculated mixture of competing phases rests on the fitted energy of Cr, with which that metal's compounds are usually off by 0.1 eV for each of its atoms, and seldom by over 0.3. Alloys and other metal-rich compounds of Cr are left out in r²SCAN+U, and one of them might lower the mixture."]}, "run_times": {"this_property": ["HSE06 single point with band energies (19 atoms, 3×3×3 k-mesh, bands at 5 k-points, spin-polarised): 61 s on 16 vCPUs (Intel Xeon)."]}}